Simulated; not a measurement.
{"formula": "GeSbTe3", "space_group": "R3m", "property": "phonon-limited electrical resistivity", "method": {"name": "Harmonic phonons and their coupling to the electrons by linear response in PBEsol, with spin–orbit coupling, and then the Boltzmann equation, whose result our own script scales to the converged plasma energy", "program": "dft", "known_error": "In our tests on 16 heavy metals it gave 0.6 to 1.3 times the measured resistivities, and typically 0.85 times."}, "notes": ["The mesh of phonons stands for a supercell 14 Å wide. The electrons' smearing of 0.4 eV, with which the phonons were calculated, can hide a weak charge-density wave. For the sums over the Fermi surface, the phonons and their coupling were interpolated onto a much denser mesh.", "The resistivity that is given without an axis is the inverse of the conductivity's mean over directions, the mean free path is a mean too, and the plasma energy a root mean square.", "The wire is a square one along the best of three directions at right angles, whose walls scatter every electron diffusely. Wires in other directions may differ: in our two tests on cubic metals, they gave up to 7% more in NiAl, and about twice as much in ReO₃.", "In our tests on 19 superconductors, which were without spin–orbit coupling, λ in PBEsol missed the value inferred from experiment by a factor of 1.4 on average.", "It's in PBEsol since we don't run r²SCAN's linear response with spin–orbit coupling."], "caution": "Some of these results are doubtful; see the notes after them.", "structure": {"cell": {"a": 4.106, "c": 30.9}, "sites": [["Ge", "3a", 0, 0, 0], ["Sb", "3a", 0, 0, 0.2049], ["Te", "3a", 0, 0, 0.3815], ["Te", "3a", 0, 0, 0.6012], ["Te", "3a", 0, 0, 0.8127]], "relaxed_in": "r²SCAN+rVV10", "starting_structure": "a calculated one from the Materials Project"}, "values": {"resistivity_300K_microohm_cm": 33, "resistivity_by_axis_300K_microohm_cm": {"a": 30, "c": 39}, "resistivity_rise_300K_percent_per_K": 0.34, "resistivity_77K_microohm_cm": 7.1, "resistivity_of_8nm_wire_along_best_of_three_axes_300K_microohm_cm": 49, "current_weighted_mean_free_path_300K_nm": 5.0, "drude_lifetime_300K_fs": 6.5, "electronic_thermal_conductivity_by_wiedemann_franz_300K_W_per_m_K": 22, "plasma_energy_eV": 4.8, "plasma_energy_by_axis_eV": {"a": 5.0, "c": 4.4}, "root_mean_square_fermi_speed_1e6_m_per_s": 0.69, "states_of_both_spins_at_fermi_level_per_eV_per_atom": 0.53, "electron_phonon_coupling_lambda": 0.59, "transport_electron_phonon_coupling": 0.63, "phonon_energy_below_which_half_of_the_transport_coupling_lies_meV": 8.3, "phonon_energy_below_which_half_of_the_resistivity_at_77K_lies_meV": 7.7}, "ground_state": {"method": "r²SCAN+rVV10", "program": "dft", "energy_above_hull_meV_per_atom": 44, "magnetic_order": "none"}, "notes_on_the_results": {"notes": ["A separate calculation in r²SCAN, without spin–orbit coupling, gave 53 μΩ cm at 300 K, so either value may be well off.", "The values aren't for the structure given, but for the one to which it relaxes again in PBEsol without dispersion forces or spin–orbit coupling, where its volume is 4.4% smaller, its cell's proportions change by 4% and its atoms move by up to 0.14 Å.", "In μΩ cm, the resistivity is 1207 times the transport coupling, λ_tr, over the square of the plasma energy in eV, times 0.99 for how fully 300 K excites the phonons, and times 1.00 for the rest: the current favours the states that scatter least, and the bands change within kT of the Fermi level. The rise with temperature and the value at 77 K are by Ziman's formula, which at 77 K lay 10 to 80% above the full Boltzmann equation in our tests.", "The mean free path isn't scaled to the converged plasma energy, and its convergence with the mesh for the Fermi surface wasn't checked. With an eighth of the points on the mesh for the Fermi surface, the resistivity comes out 5% lower, and changes by up to 5% along single directions, and the wire's differs by 3%. The full mesh's density of states is within 3% of the converged one. The phonons' own mesh wasn't refined. At q = (0, 0, 1.5) and q = (0.5, 0, 0.5) in the reciprocal axes of the cell that is given, where a distortion would double the primitive cell, the phonons are merely interpolated, so an instability there could be missed.", "The remaining notes are on the crystal's structure and ground state.", "The crystal lies 44 meV per atom above another structure of this formula, one built by analogy with a form of SbSiTe₃, in space group R-3."]}, "run_times": {"this_property": ["PBEsol single point (5 atoms, 100 k-points): 4 s on 4 vCPUs (Intel Xeon 6975P-C).", "PBEsol relaxation, 2 runs (5 atoms): 23 s (338 k-points, 7 steps) and 27 s (722 k-points, 8 steps) on 4 vCPUs (Intel Xeon).", "PBEsol+SOC DFPT electron–phonon coupling with its ground state, Boltzmann resistivity and Eliashberg equations (5 atoms, 128 k-points, 16-point q-mesh, 3,456-point fine k- and q-mesh): 9.2 min on 60 vCPUs (AMD EPYC).", "Together these used 9.2 vCPU-hours."]}}